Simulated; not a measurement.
{"formula": "Tl5IBr4", "space_group": "I4/mmm", "property": "Bader charges", "method": {"name": "r²SCAN+rVV10, with Bader's analysis of the density", "program": "our DFT code", "known_error": "In our tests on over 100 crystals, our DFT code's and VASP's mean charges of an element differed by 0.01 e in the median, and by about 0.3 e at most, in perchlorates, where our DFT code's match a calculation with all the electrons."}, "notes": ["Sites are numbered by element in the order of the structure's list, and are given only where an element's atoms differ by 0.05 e or more.", "A Bader charge is not an oxidation state: in a salt it's usually smaller, and in an alloy it also counts how the atoms share the space.", "Our own script averages the atoms' charges, and gives any maximum of the density on a bond between two like atoms of a non-metal or metalloid to those atoms.", "The values leave out spin–orbit coupling.", "The remaining notes are on the crystal's structure and ground state.", "Without spin–orbit coupling, the gap in r²SCAN+rVV10 of a halide of Tl or Pb is typically about 10% too narrow.", "With spin–orbit coupling a gap in r²SCAN+rVV10 is usually too narrow, so it needn't be nearer the real one than the gap without."], "structure": {"cell": {"a": 4.726, "c": 33.324}, "sites": [["Tl", "2a", 0, 0, 0], ["Tl", "4e", 0, 0, 0.1995], ["Tl", "4e", 0, 0, 0.3963], ["I", "2b", 0, 0, 0.5], ["Br", "4e", 0, 0, 0.1], ["Br", "4e", 0, 0, 0.2976]], "relaxed_in": "r²SCAN+rVV10", "starting_structure": "a calculated one from the Alexandria database"}, "values": {"mean_charges_e": {"Tl": 0.65, "I": -0.56, "Br": -0.68}, "charges_of_unlike_sites_e": {"Tl1": 0.59, "Tl2": 0.68, "Tl3": 0.66}, "mean_basin_volumes_Å3": {"Tl": 33.2, "I": 46.6, "Br": 39.9}}, "ground_state": {"method": "r²SCAN+rVV10", "program": "our DFT code", "energy_above_hull_meV_per_atom": 39, "magnetic_order": "none"}, "notes_on_the_results": {"notes": ["The remaining notes are on the crystal's structure and ground state.", "Another structure of this formula, one from Alexandria in space group C2/m, lies 8 meV per atom below the crystal."]}, "run_times": {"this_property": ["Our DFT code, r²SCAN+rVV10 single point with Bader charges (10 atoms, 128 k-points): 35 s on 4 vCPUs (Intel Xeon)."]}}